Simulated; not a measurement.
{"formula": "AlP", "space_group": "F-43m", "property": "the electronic and static permittivities, Born charges and optical vibrations at Γ", "method": {"name": "the dielectric response, starting from the crystal as relaxed in B3LYP", "program": "our DFT code", "run_in": "B3LYP", "by_quantity": ["birefringence: B3LYP, of the electrons alone, at long wavelengths; in size", "refractive index: B3LYP, of the electrons alone, at long wavelengths"], "in_general": "Perturbation theory gives the electronic permittivity and, except in most magnets, the Born charges. Where it can't take the ground state's functional, another stands in. Harmonic vibrations give the ions' part. Against measurements, r²SCAN's electronic permittivity was typically 5% off (HSE06's 2%), at worst 31% high or 66% low, and the top frequency 3%. Across 120 crystals, r²SCAN's static permittivity was typically 4% off below 20, and 21% above. Our DFT code gives the electrons' response and force constants. A repeat uses VASP. Our own scripts take slopes where runs give only forces or Berry phases, impose symmetry and sum rules, find the modes, and apply Gonze and Lee's formulas."}, "caution": "Some of these results are doubtful; see the notes after them.", "values": {"electronic_permittivity": 7.05, "static_permittivity": 9.3, "refractive_index": 2.656, "birefringence": 0, "lowest_optical_vibration_at_Γ_in_cm⁻¹": 432, "highest_vibration_at_Γ_without_the_longitudinal_shift_in_cm⁻¹": 432, "highest_vibration_at_Γ_with_the_longitudinal_shift_in_cm⁻¹": 496}, "structure": {"cell": {"a": 5.518}, "sites": [["Al", "4a", 0, 0, 0], ["P", "4c", 0.25, 0.25, 0.25]], "relaxed_in": "B3LYP", "starting_structure": "a measured one from the Crystallography Open Database"}, "notes_on_the_results": {"notes": ["Our DFT code calculated the response to a field and the vibrations at Γ by perturbation theory in B3LYP, for the relaxed crystal. The field's k-mesh was a little too coarse. So the response is corrected by two thirds of the change that r²SCAN shows from that mesh to a converged one, since HSE06's electronic permittivity changed by about that share in our tests. Uncorrected, its mean is 6.90.", "Electronic permittivity ε∞, with the ions held: 7.05. Well below the gap and above the vibrations, the mean gives a refractive index of 2.656.", "Born charges in e, as means over directions: Al +2.27, P −2.27.", "Static permittivity, with the ions free and the cell held: 9.29. The ions' part comes from the vibration at 432 cm⁻¹, whose kinetic energy is 53% Al and 47% P.", "Optical vibrations at Γ, without the longitudinal shift, in cm⁻¹: 432* (×3). Those marked * are infrared-active. With the field that a long polar wave brings, the highest frequency in any direction is 496 cm⁻¹."], "on_the_method": {"caveats": ["Our DFT code calculated the response to a field and the vibrations at Γ by perturbation theory in B3LYP, for the relaxed crystal. The field's k-mesh was a little too coarse. So the response is corrected by two thirds of the change that r²SCAN shows from that mesh to a converged one, since HSE06's electronic permittivity changed by about that share in our tests."]}}, "run_times": {"this_calculation": ["Our DFT code, B3LYP DFPT Γ-point phonons with their ground state (2 atoms, 6×6×6 k-mesh): 52 s on 16 vCPUs (Intel Xeon).", "Our DFT code, B3LYP single point (2 atoms, 4×4×4 k-mesh): 2 s on 16 vCPUs (Intel Xeon).", "Our DFT code, B3LYP DFPT permittivity and Born charges with their ground state, 2 runs (2 atoms): 3 s (4×4×4 k-mesh) and 23 s (6×6×6 k-mesh) on 16 vCPUs (Intel Xeon).", "Our DFT code, r²SCAN DFPT permittivity and Born charges with their ground state, 2 runs (2 atoms, 6×6×6 k-mesh): 3 s and 10 s (6×6×6 k-mesh for the field's response in a reduced basis) on 4 vCPUs (Intel Xeon).", "Together these used 22 vCPU-minutes."]}}